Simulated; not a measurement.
{"subject": "Diffusion of one Mg adatom on monolayer 1T-HfS₂", "series": ["Adatoms on monolayer 1T-HfS₂, in which the adatom changes", "Mg adatoms on free-standing monolayers, in which the monolayer changes"], "substrate": "The cell has Hf₁₆S₃₂ and one adatom, in 14.53 × 14.53 Å at 60°, and is 18.4 Å high. The sheet is free-standing, with no atom held, and its unstrained r²SCAN+rVV10 lattice constant is 3.634 Å. The clean slab was relaxed in each semilocal method, also from one random shake, which found nothing lower by over 0.02 eV.", "method": {"r²SCAN+rVV10": "Plane-wave PAW in the DFT code, with a cutoff of 450 eV (the middle of a smooth one), 2 × 2 k-points centred on Γ, Gaussian smearing of 0.01 eV extrapolated to zero, and a dipole correction. Spin is collinear, with a free moment. Each site and saddle is converged to 0.03 eV/Å on DFT's own forces, and each saddle's DFT curvature along its path is negative or nearly zero, unless a doubt says otherwise. Forces had an SCF tolerance of 1e-6 eV an atom, which is looser than the default. Each energy had the default, and the program's search for lower electronic states.", "rev-vdW-DF2": "Converged in the same way at its own lattice constant (-0.1%), with a cutoff of 420 eV. Its points began at r²SCAN+rVV10's, and it had no search of its own for other sites or paths.", "PBEsol": "Converged in the same way at its own lattice constant (-1.0%), with a cutoff of 420 eV. Its points began at r²SCAN+rVV10's, and it had no search of its own for other sites or paths.", "HSE06+D3(BJ)": "Single points on r²SCAN+rVV10's structures, at 420 eV, with the search for lower electronic states. D3 has its published weights, under which its coefficients can jump along a path, so the barriers are HSE06's without it. Only each route's highest saddle was repeated.", "search": "The learned potential PET-MAD-S v1.6.0 and then PET-OMAD-S v1.0.0, corrected to this case's 17 r²SCAN+rVV10 points, proposed the structures. From 8 unlike places it found 2 sites and traced 2 paths between sites. Exchange with the surface's atoms isn't covered. Every energy here is DFT's, but which sites a saddle joins, and the stability of each point in other directions, rest on that corrected potential.", "left_out": "The energies have no zero-point or thermal part, and no spin–orbit coupling. The cell is neutral, and the surface has no defects but those named."}, "known_errors": ["Against 87 measured barriers on flat faces, mostly of metals, r²SCAN+rVV10's median error is 26% (0.08 eV), more often too high than too low, which misses our mark of 20%. Between cases that share an adatom or a substrate and differ by over 0.1 eV, it has the right order in 169 of 186 pairs, with a mean error of 47% of the mean difference. The measurements have errors too, and those of different laboratories sometimes differ severalfold. Only 9 of them aren't on metals (Ge(001), Si(001), TiO2(110), graphene), and there the median error is 31% (0.09 eV), or 26% in PBEsol.", "Against 26 measured adsorption energies of metal atoms, nearly all on metals, r²SCAN+rVV10's median error is 26% (0.53 eV; always guessing the measured median gives 15%), and it binds too strongly in 21. That misses our mark of 10%.", "A harder search from other starts, begun on another potential, was made for 10 random cases of this sort. It changed 1 of 8 barriers by over 0.03 eV (+0.03 eV), and 1 more had a value in only one of the searches. Rearranged structures are only met by chance, and it met one over 0.1 eV below the usual search's lowest in none of those cases. In one its lowest site was 0.4 eV (15%) higher.", "In 5 random cases on sheets, a wider cell changed barriers by a mean of 0.01 eV (2% of their mean size) and at most 0.02 eV, and adsorption energies by a mean of 0.03 eV (1% of their mean size) and at most 0.08 eV. In 1 case the larger cell gave no barrier."], "meanings": "An adsorption energy is from the clean slab and the free atom, and is negative where the atom binds. A barrier for hopping is the highest saddle on the lowest route that was found from the adatom's lowest site to a copy of it, less that site's energy. A structure counts as rearranged, and not as a site, if an atom of the slab has left its place, or if the adatom lies over 2 Å below where it would touch the slab from above (by covalent radii).", "doubts": ["Some of these results are doubtful; see the notes after them."], "energies_eV": {"barrier for hopping, in the easiest direction": {"r²SCAN+rVV10": 0.413, "rev-vdW-DF2": 0.414, "PBEsol": 0.563, "HSE06": 0.316}, "adsorption energy": {"r²SCAN+rVV10": -1.521, "rev-vdW-DF2": -1.341, "PBEsol": -1.75, "HSE06+D3(BJ)": -1.284}}, "agreement_between_methods": ["The barrier for hopping spans 0.247 eV among these 4 methods, or 58% of their mean size.", "The adsorption energy spans 0.466 eV among these 4 methods, or 32% of their mean size.", "They agree on the sign of each energy that more than one of them gives."], "rates_per_second": {"about": "At 25, 100, 250 and 400 °C, for crossing one copy of that saddle from the site that its barrier counts from, by transition-state theory with no tunnelling or recrossing. Every method takes r²SCAN+rVV10's prefactors, which treat the adatom alone, on a held slab, as a quantum harmonic oscillator. The prefactors haven't been checked against measurements, and an error of 0.1 eV in a barrier changes a rate 49-fold at 25 °C and 5.6-fold at 400 °C.", "hopping, in the easiest direction": {"prefactor": "1.8e13, 1.7e13, 1.6e13, 1.6e13 (from vibrations of 7.5, 8.6 and 8.7 THz at the site, and 5.9 and 6.1 THz across the saddle)", "r²SCAN+rVV10": "1.9e6, 4.5e7, 1.7e9, 1.3e10", "rev-vdW-DF2": "1.8e6, 4.4e7, 1.7e9, 1.3e10", "PBEsol": "5.4e3, 4.2e5, 6.1e7, 9.7e8", "HSE06": "8.1e7, 9.2e8, 1.5e10, 6.9e10", "fastest_over_slowest": "1.5e4, 2.2e3, 2.4e2, 71"}}, "routes_in_r²SCAN+rVV10": {"barrier for hopping, in the easiest direction": "Routes of this height span the whole plane. On the corrected potential one of them has 2 moves, of 2.1 and 2.1 Å, and advances by (-1.8, -3.2) Å."}, "sites_and_saddles_in_r²SCAN+rVV10": {"lowest site": {"place": "the site above a chalcogen of the lower plane", "nearest_neighbours_A": "3 S at 2.35, 1 Hf at 3.42, 2 Hf at 3.43", "height_over_the_clean_slab's_outermost_atom_A": 1.08, "most_displaced_atom_of_the_slab": "Hf, by 0.15 Å", "adatom's_Bader_charge_e": 1.68, "adatom's_Hirshfeld_moment_muB": 0.01, "cell's_moment_muB": 0.5, "atoms_around_the_adatom_A": "Mg 0.00 0.00 0.00; S -1.82 -1.05 -1.06; S 1.82 -1.05 -1.06; S 0.00 2.10 -1.06; Hf -1.87 1.08 -2.65; Hf 1.88 1.08 -2.65; Hf 0.00 -2.17 -2.65; S 0.00 0.00 -3.99"}, "saddle of the hop": {"energy_over_the_lowest_site_eV": 0.413, "place": "1.0 Å from the site above Hf", "nearest_neighbours_A": "2 S at 2.49, 1 S at 3.44, 1 Hf at 3.50", "height_over_the_clean_slab's_outermost_atom_A": 1.68, "most_displaced_atom_of_the_slab": "Hf, by 0.23 Å", "adatom's_Bader_charge_e": 1.08, "adatom's_Hirshfeld_moment_muB": 0.69, "cell's_moment_muB": 1.0, "adatom's_rough_share_of_the_motion_along_the_path": 0.96, "atoms_around_the_adatom_A": "Mg 0.00 0.00 0.00; S 0.95 1.50 -1.73; S -0.83 -1.58 -1.73; S -2.58 1.49 -1.72; Hf -0.86 0.50 -3.35; S 2.76 -1.59 -1.68"}, "other site 1": {"energy_over_the_lowest_site_eV": 0.207, "place": "the site above Hf", "nearest_neighbours_A": "3 S at 2.38, 1 Hf at 3.01", "height_over_the_clean_slab's_outermost_atom_A": 1.19, "most_displaced_atom_of_the_slab": "Hf, by 0.39 Å", "adatom's_Bader_charge_e": 1.68, "adatom's_Hirshfeld_moment_muB": 0.0, "cell's_moment_muB": 0.5, "atoms_around_the_adatom_A": "Mg 0.00 0.00 0.00; S -1.76 1.02 -1.23; S 1.76 1.02 -1.23; S 0.00 -2.04 -1.23; Hf 0.00 0.00 -3.01; S -3.61 -2.08 -1.17; S 0.00 4.16 -1.17; S 3.61 -2.08 -1.16"}}, "clean_surface": {"band_edges_on_a_Γ_centred_3x3_mesh_from_the_vacuum_eV": {"r²SCAN+rVV10": [-6.71, -5.08], "HSE06+D3(BJ)": [-7.02, -4.89]}, "the_same_at_the_k_points_of_the_adatom's_runs,_which_can_miss_the_edges": {"r²SCAN+rVV10": [-6.71, -5.08], "HSE06+D3(BJ)": [-7.02, -4.89]}}, "free_atom": {"moment_muB": {"r²SCAN+rVV10": 0.0, "rev-vdW-DF2": 0.0, "PBEsol": 0.0, "HSE06+D3(BJ)": 0.0}}, "notes_on_the_results": {"doubts": ["In r²SCAN+rVV10 the lowest site, saddle of the hop and other site 1 have partly filled or nearly touching levels, so the energy and moment there may depend on the cell and the k-mesh, and no polaron was sought.", "For the lowest site and saddle of the hop, the program warned in HSE06+D3(BJ) of excitonic instability.", "For the lowest site and saddle of the hop, the program warned in HSE06+D3(BJ) that the state's uneven filling of the k-points may be an artefact of exact exchange.", "In HSE06+D3(BJ) the lowest site and saddle of the hop have partly filled or nearly touching levels, so the energy and moment there may depend on the cell and the k-mesh, and no polaron was sought."]}, "run_times": ["r²SCAN+rVV10 scan of a sheet's lattice constant in the DFT code (3 atoms): 15 s on 8 vCPUs (AMD EPYC).", "r²SCAN+rVV10 relaxation of a clean slab (48 atoms): 100 s on 16 vCPUs (AMD EPYC).", "search for sites and paths on the learned potential PET-MAD-S v1.6.0 (49 atoms): 49 s on 8 vCPUs (Intel Xeon).", "r²SCAN+rVV10 single points that steer the search in the DFT code, 5 runs (49 atoms): 10 to 19 s each on one H100.", "search for sites and paths on the learned potential PET-OMAD-S v1.0.0, corrected to the DFT points so far, 3 runs (49 atoms): 84 to 128 s each on 8 vCPUs (AMD EPYC, Intel Xeon).", "r²SCAN+rVV10 points that settle a minimum, and its search for lower states, in the DFT code, 2 runs (49 atoms): 36 to 38 s each on one H100.", "r²SCAN+rVV10 points that settle a saddle, and its search for lower states, in the DFT code (49 atoms): 48 s on one H100.", "r²SCAN+rVV10 single point of a clean slab, with the search for lower states, in the DFT code (48 atoms): 96 s on 16 vCPUs (AMD EPYC).", "r²SCAN+rVV10 states of a free atom in the DFT code (1 atoms): 36 s on 8 vCPUs (AMD EPYC).", "r²SCAN+rVV10 single point of a clean slab, for its band edges, in the DFT code (48 atoms): 9 s on one H200.", "r²SCAN+rVV10 single points for the adatom's vibrations in the DFT code, 2 runs (49 atoms): 27 to 34 s each on one H100.", "rev-vdW-DF2 scan of a sheet's lattice constant in the DFT code (3 atoms): 22 s on 8 vCPUs (AMD EPYC).", "rev-vdW-DF2 relaxation of a clean slab, 2 runs (48 atoms): 21 to 74 s each on 16 vCPUs (AMD EPYC).", "rev-vdW-DF2 single point of a clean slab, with the search for lower states, in the DFT code (48 atoms): 48 s on 16 vCPUs (AMD EPYC).", "rev-vdW-DF2 states of a free atom in the DFT code (1 atoms): 15 s on 8 vCPUs (AMD EPYC).", "rev-vdW-DF2 points that settle a minimum, and its search for lower states, in the DFT code, 2 runs (49 atoms): 34 to 39 s each on one H100.", "rev-vdW-DF2 points that settle a saddle, and its search for lower states, in the DFT code (49 atoms): 40 s on one H100.", "PBEsol scan of a sheet's lattice constant in the DFT code (3 atoms): 12 s on 8 vCPUs (AMD EPYC).", "PBEsol relaxation of a clean slab, 2 runs (48 atoms): 11 to 49 s each on 16 vCPUs (AMD EPYC).", "PBEsol single point of a clean slab, with the search for lower states, in the DFT code (48 atoms): 43 s on 16 vCPUs (AMD EPYC).", "PBEsol states of a free atom in the DFT code (1 atoms): 6 s on 8 vCPUs (AMD EPYC).", "PBEsol points that settle a minimum, and its search for lower states, in the DFT code, 2 runs (49 atoms): 29 to 54 s each on one H100.", "PBEsol points that settle a saddle, and its search for lower states, in the DFT code (49 atoms): 50 s on one H100.", "HSE06+D3(BJ) single point of a clean slab, with the search for lower states, in the DFT code (48 atoms): 32 s on one H200.", "HSE06+D3(BJ) states of a free atom in the DFT code (1 atoms): 37 s on 8 vCPUs (AMD EPYC 9755).", "HSE06+D3(BJ) single point of a clean slab, for its band edges, in the DFT code (48 atoms): 13 s on one H200.", "HSE06+D3(BJ) single points, with the search for lower states, in the DFT code (49 atoms): 127 s on one H100."]}